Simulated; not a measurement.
{"material": "amorphous Mg₀.₇Lu₀.₃O₀.₇N₀.₃ on GaN", "family": "amorphous insulators on GaN and silicon carbide", "design": {"channel": "GaN", "host": "Mg", "guest": "Lu", "share": 0.3, "nitrogen": 0.3}, "what": "one cell of amorphous Mg₀.₇Lu₀.₃O₀.₇N₀.₃", "formula": "Lu18Mg42N18O42", "method": "Quenched from the melt with the learned potential PET-MAD, which also gave the vibrations, and relaxed with its cell in r²SCAN (our DFT code). The gap with vibrations is from one snapshot, so its difference from the gap at rest is noisy. A gap is at Γ. It passes over one filled level for every 20 anions, and up to as many empty ones that are spread over fewer than ten atoms. The optical permittivity is from r²SCAN in VASP.", "check_against_measurements": {"summary": "Barriers for holes were compared with 18 photoemission values from three groups, mostly of simple oxides on GaN. A change of insulator within one group's values was 0.63 eV off, against 1.03 eV for predicting no change, but among the metal oxides alone it was hardly better than predicting no change. Barriers for electrons failed the same check (1.6 eV off, no better than no change), and oxynitrides, the interface's own dipole and the other properties are unchecked.", "properties": {"barrier for holes": {"bar": "missed, with an error in a change of 0.63 eV, where 0.5 was allowed and predicting no change gives 1.03", "least_change_taken_as_resolved": "0.65 eV"}}, "failed": {"barrier for electrons": "an error in a change of 1.63 eV, against a bar of 0.50 and 1.60 for predicting no change"}}, "known_limit": "Against 12 measured cases on GaN and SiC, ten of this method's conduction edges were within about 0.8 eV, as often high as low. MgO's was about 3 eV too low, and that of an oxide of Al and Ti 1.5 eV too high. So a change in the barrier for electrons between insulators was no better than predicting none.", "caveats": ["By our own rule, a cell is partly crystallised if its cations' strongest Bragg peak is over half a perfect crystal's. Glassy ones have 0.15 to 0.4 of it, and some lie between.", "The hybrid's gaps of these glasses can miss those of real films by about 2 eV either way. Silica's is 9.9 eV against a measured 8.9 (Afanas'ev and Stesmans, 2000), and MgO's barriers on GaN are 2.3 eV for holes and 0.1 for electrons, against a measured 1.2 and 2.8 (Supardan and colleagues, 2019)."], "quench_ps": 13.8, "partly_crystallised": false, "density_g_cm3": 5.305, "optical_permittivity_zz": 3.859, "gap_ev": {"r2scan": 1.939, "hse06": 2.625, "dielectric_dependent_pbe0": 3.403, "dielectric_dependent_pbe0_with_vibrations": 3.243}, "cations": {"Lu": {"anions_around": 5.5, "median_bond_angstrom": 2.241}, "Mg": {"anions_around": 4.19, "median_bond_angstrom": 2.033}}, "largest_force_left_ev_angstrom": 0.02, "structure_from_learned_potential": {"lattice_angstrom": [[11.677, 0.0, 0.0], [0.0, 11.677, 0.0], [0.0, 0.0, 11.677]], "sites_fractional": [["O", 0.3349, 0.7302, 0.6213], ["O", 0.3202, 0.925, 0.7598], ["Mg", 0.4256, 0.0654, 0.4572], ["N", 0.2384, 0.2419, 0.0005], ["O", 0.1613, 0.537, 0.6813], ["Mg", 0.7952, 0.6453, 0.9297], ["Lu", 0.132, 0.5895, 0.147], ["O", 0.1518, 0.415, 0.2286], ["Mg", 0.1787, 0.886, 0.8351], ["Mg", 0.8589, 0.4355, 0.5018], ["O", 0.3159, 0.5505, 0.1138], ["O", 0.0493, 0.9367, 0.1351], ["Mg", 0.5303, 0.2999, 0.2601], ["O", 0.8346, 0.7819, 0.0189], ["Lu", 0.6908, 0.8964, 0.9138], ["Mg", 0.373, 0.1293, 0.2304], ["Lu", 0.6164, 0.4945, 0.6206], ["O", 0.7962, 0.4939, 0.6473], ["Mg", 0.463, 0.0341, 0.7662], ["Mg", 0.4607, 0.904, 0.028], ["Lu", 0.0971, 0.38, 0.6015], ["Mg", 0.9006, 0.0413, 0.7545], ["Lu", 0.8123, 0.3047, 0.7349], ["Mg", 0.7769, 0.8189, 0.1737], ["Lu", 0.8977, 0.6383, 0.6952], ["N", 0.1111, 0.8129, 0.4931], ["N", 0.6994, 0.2467, 0.1945], ["N", 0.5084, 0.1092, 0.6041], ["Lu", 0.5937, 0.5539, 0.3391], ["O", 0.0984, 0.0286, 0.9061], ["Mg", 0.0625, 0.2129, 0.3099], ["O", 0.8888, 0.7478, 0.539], ["O", 0.8548, 0.9997, 0.912], ["Mg", 0.3219, 0.6733, 0.9987], ["O", 0.2128, 0.1695, 0.2532], ["Lu", 0.647, 0.4076, 0.0624], ["Mg", 0.4377, 0.3957, 0.4694], ["N", 0.9936, 0.1902, 0.1345], ["N", 0.7292, 0.6638, 0.2601], ["O", 0.8347, 0.4429, 0.0889], ["Mg", 0.6657, 0.7769, 0.6573], ["Mg", 0.3468, 0.2029, 0.6363], ["Mg", 0.8508, 0.5463, 0.2252], ["Mg", 0.8624, 0.2978, 0.1718], ["O", 0.313, 0.5908, 0.8544], ["Mg", 0.2041, 0.183, 0.8398], ["O", 0.6372, 0.335, 0.7173], ["O", 0.7711, 0.7341, 0.7823], ["O", 0.8796, 0.3899, 0.3309], ["O", 0.9267, 0.3043, 0.5909], ["Mg", 0.0107, 0.6783, 0.4303], ["O", 0.9037, 0.2797, 0.8875], ["Mg", 0.0411, 0.4521, 0.3533], ["Lu", 0.3674, 0.3801, 0.0514], ["Mg", 0.201, 0.8467, 0.1269], ["O", 0.6737, 0.8999, 0.5171], ["N", 0.8283, 0.9178, 0.3115], ["O", 0.2287, 0.7289, 0.2433], ["Mg", 0.3981, 0.1435, 0.9771], ["N", 0.5822, 0.8939, 0.7539], ["Mg", 0.4862, 0.314, 0.7867], ["Lu", 0.6846, 0.024, 0.3834], ["O", 0.6573, 0.5827, 0.9979], ["Mg", 0.2869, 0.9125, 0.5857], ["O", 0.5356, 0.4598, 0.1927], ["O", 0.2744, 0.0734, 0.5377], ["O", 0.168, 0.2326, 0.684], ["N", 0.9804, 0.0167, 0.6071], ["O", 0.6292, 0.6672, 0.5163], ["O", 0.0871, 0.4761, 0.0047], ["Mg", 0.8835, 0.1464, 0.5367], ["O", 0.7759, 0.1302, 0.6917], ["N", 0.4085, 0.5608, 0.4214], ["N", 0.4119, 0.3763, 0.6383], ["Mg", 0.6498, 0.0173, 0.6419], ["Lu", 0.3468, 0.5402, 0.6832], ["Mg", 0.9407, 0.141, 0.9717], ["O", 0.4912, 0.7299, 0.2705], ["Lu", 0.9883, 0.8642, 0.977], ["O", 0.522, 0.6153, 0.7308], ["O", 0.632, 0.8842, 0.0983], ["N", 0.0635, 0.7617, 0.7589], ["O", 0.5357, 0.0368, 0.9512], ["Mg", 0.9724, 0.9423, 0.4385], ["Mg", 0.005, 0.8537, 0.6288], ["Lu", 0.1668, 0.0887, 0.0932], ["O", 0.1233, 0.3187, 0.4342], ["Mg", 0.3607, 0.62, 0.2607], ["Lu", 0.4551, 0.7256, 0.4788], ["Lu", 0.5999, 0.1011, 0.1278], ["Lu", 0.1196, 0.6061, 0.8636], ["O", 0.9802, 0.0984, 0.3854], ["O", 0.5002, 0.4105, 0.9298], ["N", 0.5217, 0.048, 0.2966], ["Mg", 0.6103, 0.2426, 0.5674], ["Lu", 0.7586, 0.7686, 0.4167], ["Mg", 0.2216, 0.8263, 0.3722], ["N", 0.6274, 0.3999, 0.451], ["Mg", 0.5221, 0.5794, 0.8989], ["N", 0.4662, 0.2302, 0.1122], ["N", 0.3278, 0.9727, 0.1251], ["Mg", 0.938, 0.034, 0.2279], ["Mg", 0.2518, 0.3177, 0.3263], ["O", 0.7359, 0.173, 0.4648], ["Lu", 0.4384, 0.7813, 0.7844], ["Mg", 0.12, 0.1142, 0.5695], ["O", 0.0024, 0.5264, 0.506], ["O", 0.38, 0.1767, 0.8113], ["Mg", 0.1659, 0.6986, 0.6205], ["Mg", 0.7374, 0.2982, 0.3579], ["O", 0.9262, 0.5609, 0.858], ["O", 0.3686, 0.8839, 0.4258], ["Mg", 0.1144, 0.3288, 0.0864], ["Mg", 0.5854, 0.7042, 0.1138], ["Mg", 0.9348, 0.4292, 0.9561], ["O", 0.4029, 0.2699, 0.3647], ["O", 0.0012, 0.6034, 0.2769], ["Mg", 0.4429, 0.8951, 0.2657], ["N", 0.4733, 0.7448, 0.9662], ["N", 0.1507, 0.7415, 0.9976]]}, "structure_after_r2scan": {"lattice_angstrom": [[12.002, -0.139, -0.128], [-0.139, 11.289, 0.022], [-0.128, 0.022, 11.773]], "sites_fractional": [["O", 0.3268, 0.7057, 0.6425], ["O", 0.3246, 0.9172, 0.7553], ["Mg", 0.4313, 0.0514, 0.463], ["N", 0.2283, 0.2472, 0.9873], ["O", 0.1617, 0.52, 0.6999], ["Mg", 0.7925, 0.6522, 0.9314], ["Lu", 0.1274, 0.5947, 0.1549], ["O", 0.1401, 0.4212, 0.2393], ["Mg", 0.1902, 0.8673, 0.8365], ["Mg", 0.8772, 0.4489, 0.5145], ["O", 0.3046, 0.5439, 0.1242], ["O", 0.0603, 0.9262, 0.1026], ["Mg", 0.5229, 0.3131, 0.2642], ["O", 0.8428, 0.7851, 0.0231], ["Lu", 0.6961, 0.9109, 0.9091], ["Mg", 0.3723, 0.1394, 0.2266], ["Lu", 0.6158, 0.5056, 0.6128], ["O", 0.7933, 0.5109, 0.6375], ["Mg", 0.4664, 0.0355, 0.7638], ["Mg", 0.4674, 0.8969, 0.0253], ["Lu", 0.102, 0.3716, 0.601], ["Mg", 0.9354, 0.0504, 0.7611], ["Lu", 0.8077, 0.3214, 0.7471], ["Mg", 0.7729, 0.8218, 0.1713], ["Lu", 0.8941, 0.6569, 0.7051], ["N", 0.1325, 0.805, 0.5078], ["N", 0.6972, 0.2308, 0.2201], ["N", 0.5086, 0.1144, 0.6081], ["Lu", 0.5791, 0.5746, 0.3337], ["O", 0.1038, 0.0191, 0.8755], ["Mg", 0.0791, 0.172, 0.3027], ["O", 0.8986, 0.753, 0.5297], ["O", 0.866, 0.0015, 0.9094], ["Mg", 0.3223, 0.6556, 0.9955], ["O", 0.2163, 0.1866, 0.2244], ["Lu", 0.6422, 0.3973, 0.0648], ["Mg", 0.4271, 0.405, 0.4668], ["N", 0.9859, 0.1803, 0.146], ["N", 0.725, 0.6739, 0.2665], ["O", 0.8235, 0.4379, 0.1114], ["Mg", 0.6713, 0.7993, 0.6507], ["Mg", 0.3474, 0.1984, 0.6327], ["Mg", 0.8426, 0.5535, 0.2363], ["Mg", 0.8571, 0.2896, 0.1957], ["O", 0.3007, 0.5239, 0.8885], ["Mg", 0.2089, 0.1724, 0.8303], ["O", 0.6394, 0.3409, 0.7093], ["O", 0.7718, 0.7523, 0.7855], ["O", 0.8706, 0.3989, 0.3493], ["O", 0.9318, 0.3181, 0.6146], ["Mg", 0.0231, 0.6834, 0.4306], ["O", 0.8649, 0.2882, 0.9126], ["Mg", 0.0316, 0.4461, 0.3524], ["Lu", 0.3577, 0.3882, 0.0245], ["Mg", 0.2094, 0.846, 0.1109], ["O", 0.6961, 0.925, 0.5202], ["N", 0.8298, 0.932, 0.3084], ["O", 0.22, 0.7482, 0.2462], ["Mg", 0.4007, 0.1369, 0.978], ["N", 0.587, 0.9027, 0.7527], ["Mg", 0.4949, 0.3057, 0.7801], ["Lu", 0.6911, 0.0473, 0.3732], ["O", 0.6638, 0.5808, 0.9972], ["Mg", 0.2756, 0.901, 0.5852], ["O", 0.5493, 0.4711, 0.1886], ["O", 0.2793, 0.0664, 0.5305], ["O", 0.1767, 0.2234, 0.6763], ["N", 0.9829, 0.0294, 0.5911], ["O", 0.6184, 0.6868, 0.5187], ["O", 0.069, 0.4749, 0.019], ["Mg", 0.8723, 0.1592, 0.5673], ["O", 0.7943, 0.134, 0.7114], ["N", 0.3994, 0.5694, 0.41], ["N", 0.4134, 0.3741, 0.6341], ["Mg", 0.6575, 0.0388, 0.6439], ["Lu", 0.344, 0.5209, 0.7147], ["Mg", 0.9076, 0.1482, 0.9919], ["O", 0.4845, 0.7306, 0.2378], ["Lu", 0.9905, 0.856, 0.9519], ["O", 0.5166, 0.6083, 0.7325], ["O", 0.6367, 0.8817, 0.0864], ["N", 0.055, 0.7562, 0.7602], ["O", 0.5403, 0.0383, 0.948], ["Mg", 0.9585, 0.9474, 0.436], ["Mg", 0.0241, 0.8605, 0.6225], ["Lu", 0.17, 0.087, 0.0736], ["O", 0.1138, 0.2802, 0.4347], ["Mg", 0.3481, 0.6355, 0.2601], ["Lu", 0.4347, 0.719, 0.5015], ["Lu", 0.5902, 0.1007, 0.1338], ["Lu", 0.1117, 0.5844, 0.8712], ["O", 0.0758, 0.0049, 0.339], ["O", 0.5103, 0.4041, 0.9213], ["N", 0.5177, 0.0458, 0.3015], ["Mg", 0.5927, 0.2579, 0.5594], ["Lu", 0.7589, 0.7793, 0.4193], ["Mg", 0.1954, 0.8732, 0.3658], ["N", 0.6044, 0.4091, 0.4455], ["Mg", 0.5367, 0.5747, 0.8961], ["N", 0.4699, 0.2394, 0.1073], ["N", 0.3321, 0.9818, 0.1038], ["Mg", 0.9612, 0.9969, 0.2104], ["Mg", 0.2434, 0.3232, 0.3249], ["O", 0.7365, 0.1902, 0.4816], ["Lu", 0.4492, 0.7823, 0.7809], ["Mg", 0.1295, 0.1169, 0.5466], ["O", 0.0273, 0.5248, 0.5035], ["O", 0.3805, 0.174, 0.8122], ["Mg", 0.1611, 0.6767, 0.6249], ["Mg", 0.7262, 0.319, 0.3713], ["O", 0.9125, 0.5564, 0.8616], ["O", 0.3662, 0.8758, 0.427], ["Mg", 0.1146, 0.3253, 0.0983], ["Mg", 0.5832, 0.697, 0.1058], ["Mg", 0.9161, 0.4349, 0.9805], ["O", 0.3925, 0.2777, 0.3573], ["O", 0.996, 0.6091, 0.2786], ["Mg", 0.4351, 0.8897, 0.2698], ["N", 0.4692, 0.7326, 0.9573], ["N", 0.1654, 0.7336, 0.9822]]}, "run_times": ["r²SCAN and HSE06 on the channel's crystal in our DFT code (4 atoms): 11 s on 16 vCPUs (Intel Xeon).", "melt, quench and vibrations of the glass with PET-MAD, 6 runs (120 atoms): 1,989 to 2,199 s each on 4 vCPUs (AMD EPYC).", "r²SCAN relaxation of the glass in our DFT code, 6 runs (120 atoms): 330 to 827 s each on 16 vCPUs (Intel Xeon).", "levels of the glass in our DFT code, once with HSE06 and twice with dielectric-dependent PBE0, 6 runs (120 atoms): 904 to 1,025 s each on 16 vCPUs (Intel Xeon).", "melt and quench of the insulator on the channel with PET-MAD, 10 runs (308 atoms): 1,392 to 2,539 s each on 16 vCPUs (AMD EPYC).", "r²SCAN relaxation of the stack in our DFT code, 10 runs (398 atoms): 651 to 1,464 s each on 16 vCPUs (Intel Xeon)."]}